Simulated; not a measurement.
{"formula": "Nd2Mo4O15", "space_group": "P-1", "property": "band gap", "method": {"name": "HSE06, without phonons or spin–orbit coupling", "program": "our DFT code", "known_error": "In our tests on 25 oxides of early transition metals to which it gave 2 to 4 eV, HSE06 missed the measured gap, mostly an edge of absorption, by 0.4 eV on average, and was usually too wide."}, "notes": ["Real 4f levels can lie within the gap, and absorb light below it.", "Coordinates of k are in the reciprocal axes of the conventional cell.", "The remaining notes are on the crystal's structure and ground state.", "Nd is calculated as trivalent, with its 4f electrons held in the core, so their moment and levels are left out. Its PAW file is pslibrary's, regenerated with an added f projector that was set by agreement with VASP."], "structure": {"cell": {"a": 9.526, "b": 11.062, "c": 11.606, "alpha": 104.23, "beta": 109.79, "gamma": 108.84}, "sites": [["Nd", "2i", 0.2178, 0.5574, 0.5916], ["Nd", "2i", 0.2328, 0.7212, 0.174], ["Nd", "2i", 0.3332, 0.1581, 0.7989], ["Mo", "2i", 0.0667, 0.3673, 0.2043], ["Mo", "2i", 0.0846, 0.81, 0.4466], ["Mo", "2i", 0.091, 0.0341, 0.1815], ["Mo", "2i", 0.2675, 0.4811, 0.922], ["Mo", "2i", 0.4152, 0.2756, 0.5184], ["Mo", "2i", 0.4688, 0.0657, 0.1312], ["O", "1a", 0, 0, 0], ["O", "2i", 0.0306, 0.4322, 0.3418], ["O", "2i", 0.0347, 0.6598, 0.487], ["O", "2i", 0.0585, 0.4232, 0.8922], ["O", "2i", 0.0872, 1.0016, 0.7994], ["O", "2i", 0.1013, 0.2004, 0.6671], ["O", "2i", 0.1112, 0.8826, 0.1675], ["O", "2i", 0.117, 0.7114, 0.9458], ["O", "2i", 0.1467, 0.2442, 0.2242], ["O", "2i", 0.1858, 0.9621, 0.5917], ["O", "2i", 0.2173, 0.5072, 0.2014], ["O", "2i", 0.2234, 0.8074, 0.3786], ["O", "2i", 0.2481, 0.12, 0.3795], ["O", "2i", 0.2883, 0.5131, 0.7861], ["O", "2i", 0.3259, 0.1134, 0.1678], ["O", "2i", 0.3342, 0.3552, 0.9489], ["O", "2i", 0.3398, 0.789, 0.7586], ["O", "2i", 0.3429, 0.4006, 0.5487], ["O", "2i", 0.3855, 0.6419, 0.0666], ["O", "2i", 0.4037, 0.0513, 0.9592], ["O", "2i", 0.4189, 0.6648, 0.5196], ["O", "2i", 0.4491, 0.9249, 0.1881], ["O", "2i", 0.474, 0.232, 0.6593]], "relaxed_in": "r²SCAN", "starting_structure": "a measured one from the Crystallography Open Database"}, "values": {"band_gap_eV": 3.87, "gap_type": "indirect, but nearly direct", "valence_top_at": "Γ", "conduction_bottom_at": "zone-boundary point k = (0.5, −0.5, 0)", "least_direct_gap_eV": 3.89, "least_direct_gap_at": "Γ"}, "ground_state": {"method": "r²SCAN", "program": "our DFT code", "energy_above_hull_meV_per_atom": 0, "band_gap_eV": 2.85, "magnetic_order_without_4f_moments": "none"}, "notes_on_the_results": {"notes": ["The remaining notes are on the crystal's structure and ground state.", "Another structure of this formula, a measured one (COD 2228589) in space group P-1 too but with its atoms arranged differently, lies 11 meV per atom above the crystal."]}, "run_times": {"this_property": ["Our DFT code, HSE06 single point with band energies (63 atoms, 4 k-points, bands at 6 k-points): 13 min on 32 vCPUs (AMD EPYC)."]}}